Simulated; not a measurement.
{"formula": "SnVBr4", "space_group": "P2/m", "property": "band gap", "method": {"name": "HSE06, without phonons or spin–orbit coupling, but for the values that name the coupling", "program": "dft", "known_error": "In our tests on 44 magnetic insulators of 3d metals, HSE06 missed the measured gap, mostly an edge of absorption, by 0.7 eV on average, and was usually too wide."}, "notes": ["Excitations within a partly filled d shell can absorb light far below this gap.", "That is with the moments along c, and is only an estimate, since a magnet's band edges may be other states in the two methods.", "Coordinates of k are in the reciprocal axes of the conventional cell.", "The remaining notes are on the crystal's structure and ground state.", "r²SCAN+U+rVV10 can choose the wrong magnetic order, or give one to a crystal that really has none."], "caution": "The crystal's structure or ground state is in some doubt; see the notes after the results.", "values": {"band_gap_eV": 2.69, "gap_type": "direct", "valence_top_at": "zone-boundary point k = (0.5, 0, 0)", "conduction_bottom_at": "zone-boundary point k = (0.5, 0, 0)", "least_direct_gap_eV": 2.69, "band_gap_with_spin_orbit_eV": 2.65, "sizes_of_the_largest_moments_within_atomic_spheres_μB": {"V": 2.62}}, "structure": {"cell": {"a": 6.217, "b": 3.975, "c": 7.21, "beta": 91.92}, "sites": [["Sn", "1a", 0, 0, 0], ["V", "1f", 0, 0.5, 0.5], ["Br", "2m", 0.2377, 0, 0.3632], ["Br", "2n", 0.2632, 0.5, 0.8022]], "relaxed_in": "r²SCAN+U+rVV10 (U = 1 eV on V)", "starting_structure": "a calculated one from the Open Quantum Materials Database"}, "ground_state": {"method": "r²SCAN+U+rVV10", "program": "dft", "energy_above_hull_meV_per_atom": 53, "band_gap_eV": 2.1, "band_gap_with_spin_orbit_eV": 2.06, "magnetic_order": "ferromagnetic", "kind_of_order_is_decided_in_this_method": false}, "notes_on_the_results": {"notes": ["Both edges belong to the majority spin.", "The gap with spin–orbit coupling is HSE06's, less the 0.04 eV that the coupling takes from the gap in r²SCAN+U+rVV10 on this structure.", "The remaining notes are on the crystal's structure and ground state.", "The magnetic order is undecided, since the lowest states are too close to rank with confidence.", "The gap depends on the order: in r²SCAN+U+rVV10 and on the same k-points, another state, with opposed spins and no net moment, has a gap that is 0.18 eV wider."]}, "run_times": {"this_property": ["HSE06 single point with band energies (6 atoms, 48 k-points, bands at 6 k-points, spin-polarised): 29 s on 16 vCPUs (Intel Xeon)."]}}